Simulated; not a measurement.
{"formula": "CaAl2Si2O8", "space_group": "P-1", "property": "point defect", "of": {"defect": "Si on Al's site", "site": ["Al", "2i", 0.3802, 0.4324, 0.8101]}, "method": {"name": "HSE06 supercell at one k-point, with the atoms held where r²SCAN left them after a search in PBEsol, and corrected for its size", "program": "VASP 6.6.1, with our DFT code for the band gap and the permittivities, and pydefect 0.10.1 for the correction"}, "notes": ["Only the nearest neighbours are listed, so longer bonds may be left out.", "The remaining notes are on the crystal's structure and ground state.", "The gap in r²SCAN is typically 20 to 30% too narrow, by our tests."], "caution": "Some of these results are doubtful; see the notes after them.", "values": {"host_band_gap_eV": 6.72, "stable_charges": null, "transition_levels": [{"charges": "+1/-1", "above_valence_band_eV": null, "below_conduction_band_eV": null}]}, "structure": {"cell": {"a": 8.149, "b": 8.765, "c": 9.474, "alpha": 89.68, "beta": 82.3, "gamma": 84.89}, "sites": [["Ca", "2i", 0.1892, 0.0816, 0.0767], ["Ca", "2i", 0.2677, 0.4224, 0.5], ["Al", "2i", 0.0238, 0.7778, 0.555], ["Al", "2i", 0.1114, 0.7278, 0.0475], ["Al", "2i", 0.3802, 0.4324, 0.8101], ["Al", "2i", 0.4997, 0.0598, 0.3112], ["Si", "2i", 0.0016, 0.4458, 0.2061], ["Si", "2i", 0.1064, 0.07, 0.706], ["Si", "2i", 0.4044, 0.7607, 0.4459], ["Si", "2i", 0.4762, 0.7462, 0.9544], ["O", "2i", 0.0066, 0.0651, 0.331], ["O", "2i", 0.0088, 0.7002, 0.8982], ["O", "2i", 0.026, 0.12, 0.8703], ["O", "2i", 0.0664, 0.3778, 0.3531], ["O", "2i", 0.089, 0.2071, 0.5901], ["O", "2i", 0.1337, 0.5592, 0.1377], ["O", "2i", 0.1828, 0.4658, 0.7539], ["O", "2i", 0.2282, 0.6983, 0.5108], ["O", "2i", 0.2924, 0.8255, 0.0217], ["O", "2i", 0.295, 0.0102, 0.7122], ["O", "2i", 0.3725, 0.9148, 0.3596], ["O", "2i", 0.3955, 0.2802, 0.9289], ["O", "2i", 0.4329, 0.1314, 0.1536], ["O", "2i", 0.4455, 0.5958, 0.8723], ["O", "2i", 0.4748, 0.2154, 0.4325], ["O", "2i", 0.4974, 0.3887, 0.6414]], "relaxed_in": "r²SCAN", "starting_structure": "a calculated one from the Materials Project"}, "ground_state": {"method": "r²SCAN", "program": "our DFT code", "energy_above_hull_meV_per_atom": 4, "magnetic_order": "none"}, "notes_on_the_results": {"notes": ["Charges from +1 to −1 were calculated, in a supercell of 104 atoms whose images lie 11.4 Å apart. There, at one mean-value k-point, away from Γ, VASP relaxed 14 defect structures with PBEsol, and then, with r²SCAN, the best at each charge that the defect held. A relaxation stops, often at its first step in the second functional, once it is predicted to gain under 4 meV more in the first or 8 meV in the second, and that gain is counted. One that runs out of steps may have up to 50 meV left. The size correction (after Kumagai and Oba) uses a static permittivity of 5.5 to 10.2 by axis. Of three sites it is on the one that is lowest at a charge of +1, by 0.06 and 0.21 eV in PBEsol. Its other charges were started only there, and on another site its levels may differ. Of the four sites that Al has, only three were calculated.", "VASP then ran HSE06 on three of the defect's structures and on the perfect cell, with the atoms held. Those are the states that were stable in r²SCAN or might become so, and the hybrid hasn't tested any other charge. The valence-band top is the perfect cell's highest level, moved by r²SCAN's step from its k-point to the true top, and the gap of 6.7 eV is HSE06's by our DFT code.", "As the Fermi level rises through the gap, the defect's charge seems to go from +1 to −1. (+1/−1) isn't settled: at a charge of 0, the study in r²SCAN, with self-interaction taken out, traps its electron, and the hybrid binds it less than that study does, and by under 0.6 eV if at all, on a structure from that study. Whatever that state's energy, the charges +1 and −1 cross 5.95 eV above the valence-band top and 0.77 eV below the conduction-band bottom, so the donor level is at least that deep. The charge of −1 may not be stable at all, since the state at a charge of 0 may lie lower.", "Counting from the valence-band top, the study from r²SCAN's energies, in the same gap, has (+1/0) at 5.70 eV; (0/−1) unsettled at 6.18 eV. That study's energy at a charge of 0 isn't plain r²SCAN's, whose self-interaction tends to spread a carrier. The trapped electron's energy is taken from its orbital, as calculated in the same structure without that carrier. Not all of that study's levels are settled.", "At a charge of +1, it has 4 O at 1.60 to 1.65 Å, where Al had 4 O at 1.71 to 1.77 Å. At a charge of −1, it has 3 O at 1.69 to 1.73 Å, where Al had 4 O at 1.71 to 1.77 Å (of which 1 O is now 2.93 Å away), and lies 1.0 Å off the site.", "With self-interaction taken out, the study in r²SCAN traps an electron 1.02 eV from the conduction-band bottom, at a charge of 0. Methods can differ by half an eV or more on such a carrier, even on one structure.", "These further numbers aren't settled. A state at a charge of 0 isn't counted, since a carrier is bound less than in r²SCAN with its self-interaction taken out. If it is counted, then by HSE06's own states, at +1, 0 and −1, the metastable (+1/0) lies 0.09 eV below the conduction-band bottom.", "HSE06 often makes so wide a gap too narrow, by a few tenths of an eV or, in the widest, by over 2 eV, so levels may lie further from one edge or both than is given, and one just inside the true gap may be missed.", "Another form of this crystal is 4 meV per atom lower, so this one may be unstable to a distortion that this supercell can't hold."], "on_the_method": {"known_error": "This sort of defect wasn't checked systematically, but donors' levels deeper than 0.1 eV were 0.3 eV from measured ones on average, and anion vacancies' 0.5 eV."}}, "run_times": {"this_property": ["Our DFT code, r²SCAN single point (52 atoms, 16 k-points): 9 s on 16 vCPUs (AMD EPYC).", "Our DFT code, HSE06 single point (52 atoms, 12 k-points): 2.5 min on 32 vCPUs (AMD EPYC).", "Our DFT code, r²SCAN single point with band energies (52 atoms, 36 k-points, bands at 4 k-points): 17 s on 16 vCPUs (AMD EPYC).", "Our DFT code, r²SCAN DFPT Γ-point phonons, permittivity and Born charges with their ground state (52 atoms, 16 k-points, further k-points of its own for the field's response): 9 s on one H100 GPU.", "pydefect, finite-size charge corrections, 19 runs: 2 to 4 s each on 4 vCPUs, summing to 51 s.", "Its runs, timed or not, include those on the perfect crystal, and the semilocal search for the defect's structures."]}}